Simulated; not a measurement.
{"material": "amorphous SiO₂/largely crystalline HfO₂ with an oxide layer of 75% La and 25% Nb", "family": "dipole layers between amorphous silica and largely crystalline hafnia", "design": {"dopant": "Nb", "codopant": "La", "share": 75}, "added_cations_1e14_per_cm2": {"La": 5.44, "Nb": 1.81}, "method": "Learned potentials made this structure. NEP89 quenched the two films, and PET-MAD relaxed them, and then, with every mass set to 25 u, melted the middle of the stack at 5000 K, held it at 3200 K for 4.5 ps, cooled it to 1400 K in 9 ps and then to 100 K, and relaxed it. r²SCAN at 500 eV (PAW, Γ point, dipole correction) then relaxed it for up to 12 steps, towards 0.12 eV/Å. Atoms tagged 0 stayed where the potentials put them, and those tagged 2 moved as one body. The undoped stacks' and crystalline oxides' values were calculated beforehand in the DFT code, with the same PAW files. A threshold shift is the vacuum step of a blank, which is the same stack with a layer of HfO₂, less this stack's.", "check_against_measurements": "This method missed its check: for six elements, differences between mean shifts were 0.32 V off, where 0.25 was allowed and predicting no change gives 0.44. That supports a large change's direction, and not its size. The other quantities are unchecked. No measured shift was compared for Nb.", "limits": "There is no silicon channel, gate metal or fixed charge, and the layer was put at the interface by hand. The potentials have no explicit long-range electrostatics. PET-MAD's energies favour large dipoles more than r²SCAN's do, so it probably exaggerates differences between layers. The slab's free faces can set its gap. The melt's height is fixed by an assumed volume for each oxide, which the added thickness mostly repeats.", "note": "This is one small glass. Its step scatters from glass to glass by 0.6 to 1.2 V, depending on the layer, so only the mean of many is a prediction. A state's shares are as the DFT code divides it among the atoms, and another division would give other shares.", "zero_of_the_shifts": "The blank only adds HfO₂ to HfO₂, which should shift nothing, yet its vacuum step lies 0.26 ± 0.05 V from that of the stack with no layer, for an unknown cause. So the zero of these shifts is unsure by about that much, and those from the blank were mostly more negative than the measured ones.", "threshold_shift_of_all_cells_V": {"mean": -0.548, "standard_error": 0.065, "cells": 128, "mean_from_the_stack_with_no_layer": -0.283}, "r2SCAN": {"vacuum_step_hafnia_less_silica_eV": -0.21, "slab_gap_eV": 2.884, "highest_filled_state_shares": {"O": 0.93, "Si": 0.0, "Hf": 0.04, "La": 0.03, "Nb": 0.0}, "lowest_empty_state_shares": {"O": 0.34, "Si": 0.02, "Hf": 0.0, "La": 0.04, "Nb": 0.6}, "threshold_shift_V": -1.315, "largest_force_left_eV_per_angstrom": 0.082, "dopants": {"La": {"effective_coordination_number": 5.12, "oxygen_bond_angstrom": 2.39, "share_of_its_oxygens_on_Si": 0.46, "share_of_its_oxygens_on_Hf": 0.5}, "Nb": {"effective_coordination_number": 3.84, "oxygen_bond_angstrom": 1.874, "share_of_its_oxygens_on_Si": 0.33, "share_of_its_oxygens_on_Hf": 0.22}}, "Si_O_Si_bridges": 42, "oxygens_on_one_Si": 13, "O_O_bonds": 0}, "structure_from_the_learned_potentials": {"cell_angstrom": [10.5, 10.5, 30.0], "elements": "O Si Si O O O Si O O O O Si O Si Si O Si Si O O O Si Si O O O O O O O O O Si O O O Si Si O O O Si O O O O Si O Si O Si O O O O Si O O Si Si O O Si Si O O Si O Si O O O Hf O O Hf O O Hf O O O Hf Hf Hf O O Hf O O Hf O O Hf O O O Hf O O O O O O Hf Hf O O O O O O O O O O O Hf Hf O O O O O O Hf Hf O O Hf O O Hf Hf Hf O O O O Hf O Hf Hf Hf O O O La O O O O O La O Nb La O La O La O O La Nb O", "tags": "1101111001111010111110111011011110010100000000110000011001111100100100001221221122211221221112221111111221112112122212211121221222112222211112211111111111111111111111", "positions_angstrom": [[1.765, 2.544, 9.497], [1.776, 8.694, 9.686], [0.545, 3.571, 9.028], [1.892, 4.864, 12.157], [0.002, 4.252, 10.393], [8.478, 4.682, 15.42], [5.382, 0.395, 12.383], [4.433, 6.752, 5.441], [5.133, 9.379, 5.937], [2.091, 10.347, 9.556], [4.792, 5.443, 9.663], [0.284, 4.914, 11.844], [10.446, 2.302, 14.836], [8.955, 9.348, 7.078], [7.503, 9.223, 11.374], [5.259, 4.156, 5.497], [9.728, 7.469, 10.871], [8.913, 7.702, 15.421], [1.376, 9.619, 13.503], [5.235, 0.735, 10.75], [9.656, 4.493, 12.93], [8.358, 6.497, 8.332], [2.441, 10.026, 12.394], [5.902, 1.71, 13.069], [0.9, 0.147, 15.859], [4.256, 7.725, 7.879], [9.069, 6.536, 9.757], [0.22, 8.6, 10.314], [6.817, 6.023, 8.255], [3.961, 10.273, 12.905], [0.242, 6.563, 11.746], [8.899, 9.236, 14.926], [6.175, 0.271, 9.511], [9.848, 2.943, 8.054], [9.446, 10.3, 8.292], [6.452, 9.617, 12.537], [4.066, 5.213, 5.875], [1.421, 1.141, 10.21], [5.896, 3.523, 7.908], [5.955, 1.586, 5.982], [10.474, 4.151, 5.765], [6.244, 3.152, 6.362], [1.408, 8.662, 8.115], [2.59, 8.597, 5.874], [10.284, 9.016, 6.152], [8.441, 7.936, 7.652], [8.53, 5.287, 13.907], [10.29, 1.322, 10.203], [6.064, 0.06, 6.596], [7.864, 3.404, 6.175], [1.165, 8.214, 6.582], [2.559, 4.74, 5.428], [1.379, 4.453, 7.931], [7.529, 1.192, 9.368], [1.844, 0.94, 11.781], [1.242, 4.994, 6.379], [0.971, 6.608, 6.411], [2.648, 6.975, 9.702], [1.127, 1.735, 15.825], [8.994, 0.542, 9.671], [6.71, 9.254, 9.947], [6.901, 4.146, 10.229], [9.262, 3.897, 6.84], [3.867, 6.323, 8.668], [2.534, 8.702, 11.333], [5.434, 0.229, 8.096], [4.122, 8.143, 6.281], [8.663, 10.365, 11.182], [6.134, 4.733, 8.969], [9.126, 5.378, 7.481], [7.634, 10.082, 6.439], [3.843, 5.244, 7.474], [7.118, 5.28, 17.116], [5.629, 7.7, 22.756], [5.628, 10.423, 22.562], [0.561, 2.449, 19.341], [9.129, 7.699, 22.754], [7.381, 5.213, 24.517], [2.02, 5.15, 20.442], [4.321, 4.318, 13.984], [9.131, 10.423, 22.562], [0.378, 2.773, 24.567], [9.129, 3.92, 24.144], [9.259, 4.999, 20.374], [7.181, 2.308, 19.245], [3.878, 5.214, 24.517], [9.127, 2.449, 22.754], [3.806, 7.726, 18.498], [3.878, 8.022, 24.569], [7.378, 2.772, 24.572], [9.092, 10.335, 20.399], [2.326, 6.329, 18.825], [0.321, 3.772, 20.923], [9.13, 9.17, 24.146], [0.379, 8.022, 24.568], [0.38, 10.464, 24.519], [7.407, 6.403, 20.908], [3.887, 2.086, 18.982], [7.327, 9.091, 20.797], [8.823, 9.035, 18.777], [7.604, 3.867, 20.481], [0.364, 9.166, 20.425], [8.58, 6.189, 18.575], [0.378, 5.214, 24.517], [2.129, 3.92, 24.143], [7.339, 7.752, 19.285], [3.933, 5.961, 20.875], [3.73, 8.948, 20.342], [7.379, 10.462, 24.519], [5.658, 0.923, 18.881], [5.654, 8.705, 18.816], [9.13, 5.173, 22.559], [5.91, 6.114, 18.687], [2.13, 10.422, 22.562], [5.629, 5.174, 22.561], [5.629, 2.449, 22.756], [7.322, 1.068, 20.928], [5.629, 3.92, 24.144], [7.378, 6.585, 23.043], [5.283, 3.355, 19.731], [9.134, 1.502, 19.11], [0.325, 6.375, 20.827], [2.129, 2.448, 22.754], [0.411, 1.093, 20.932], [3.879, 2.773, 24.57], [3.878, 1.333, 23.045], [5.77, 5.099, 20.471], [7.379, 8.022, 24.571], [2.128, 5.174, 22.561], [2.129, 9.17, 24.145], [2.114, 0.994, 18.95], [3.902, 1.014, 20.893], [0.378, 6.584, 23.043], [5.63, 9.17, 24.146], [0.377, 1.334, 23.044], [2.128, 7.7, 22.752], [3.879, 10.464, 24.52], [4.484, 6.302, 12.102], [2.546, 2.223, 15.155], [2.102, 10.166, 20.44], [2.21, 8.879, 18.132], [7.378, 1.334, 23.045], [3.878, 6.585, 23.043], [5.539, 10.099, 20.436], [10.344, 4.38, 18.673], [0.896, 2.511, 17.224], [8.414, 7.947, 11.708], [1.908, 8.6, 15.715], [9.158, 6.776, 14.071], [3.991, 7.733, 16.464], [7.045, 5.298, 13.303], [10.293, 7.378, 16.295], [4.268, 2.718, 17.139], [0.102, 4.578, 16.453], [7.518, 3.479, 17.681], [3.679, 3.731, 15.657], [9.87, 0.356, 13.814], [2.488, 3.468, 19.521], [5.132, 6.671, 14.649], [7.495, 7.165, 16.081], [0.239, 7.648, 18.718], [2.728, 7.226, 13.761], [5.392, 5.052, 16.164], [5.684, 3.866, 12.123], [2.754, 6.644, 12.049], [2.402, 4.967, 16.02]]}, "structure_after_r2SCAN": {"cell_angstrom": [10.5, 10.5, 30.0], "elements": "O Si Si O O O Si O O O O Si O Si Si O Si Si O O O Si Si O O O O O O O O O Si O O O Si Si O O O Si O O O O Si O Si O Si O O O O Si O O Si Si O O Si Si O O Si O Si O O O Hf O O Hf O O Hf O O O Hf Hf Hf O O Hf O O Hf O O Hf O O O Hf O O O O O O Hf Hf O O O O O O O O O O O Hf Hf O O O O O O Hf Hf O O Hf O O Hf Hf Hf O O O O Hf O Hf Hf Hf O O O La O O O O O La O Nb La O La O La O O La Nb O", "tags": "1101111001111010111110111011011110010100000000110000011001111100100100001221221122211221221112221111111221112112122212211121221222112222211112211111111111111111111111", "positions_angstrom": [[1.784, 2.552, 9.484], [1.787, 8.696, 9.689], [0.545, 3.571, 9.028], [2.026, 4.934, 12.116], [0.06, 4.272, 10.4], [8.717, 4.678, 15.453], [5.395, 0.429, 12.369], [4.433, 6.752, 5.441], [5.133, 9.379, 5.937], [2.11, 10.35, 9.536], [4.786, 5.43, 9.651], [0.413, 4.949, 11.836], [10.81, 2.41, 14.988], [8.955, 9.348, 7.078], [7.544, 9.26, 11.385], [5.259, 4.156, 5.497], [9.745, 7.481, 10.881], [9.228, 7.685, 15.521], [1.428, 9.577, 13.494], [5.236, 0.725, 10.734], [9.852, 4.491, 12.974], [8.358, 6.497, 8.332], [2.466, 10.026, 12.384], [5.88, 1.763, 13.042], [1.338, 0.228, 15.833], [4.256, 7.725, 7.879], [9.07, 6.563, 9.756], [0.233, 8.617, 10.319], [6.817, 6.023, 8.255], [3.983, 10.292, 12.898], [0.27, 6.576, 11.732], [9.189, 9.242, 15.111], [6.19, 0.268, 9.508], [9.848, 2.943, 8.054], [9.446, 10.3, 8.292], [6.491, 9.674, 12.543], [4.066, 5.213, 5.875], [1.438, 1.144, 10.19], [5.896, 3.523, 7.908], [5.955, 1.586, 5.982], [10.474, 4.151, 5.765], [6.244, 3.152, 6.362], [1.408, 8.662, 8.115], [2.59, 8.597, 5.874], [10.284, 9.016, 6.152], [8.441, 7.936, 7.652], [8.753, 5.305, 13.956], [10.312, 1.346, 10.156], [6.064, 0.06, 6.596], [7.864, 3.404, 6.175], [1.165, 8.214, 6.582], [2.559, 4.74, 5.428], [1.379, 4.453, 7.931], [7.534, 1.201, 9.342], [1.852, 0.931, 11.766], [1.242, 4.994, 6.379], [0.971, 6.608, 6.411], [2.668, 6.987, 9.691], [1.559, 1.816, 15.883], [9.004, 0.56, 9.664], [6.744, 9.265, 9.954], [6.918, 4.154, 10.217], [9.262, 3.897, 6.84], [3.867, 6.323, 8.668], [2.584, 8.715, 11.316], [5.434, 0.229, 8.096], [4.122, 8.143, 6.281], [8.69, 10.398, 11.166], [6.134, 4.733, 8.969], [9.126, 5.378, 7.481], [7.634, 10.082, 6.439], [3.843, 5.244, 7.474], [7.444, 5.278, 17.217], [6.065, 7.661, 22.86], [6.064, 10.384, 22.666], [1.0, 2.436, 19.443], [9.565, 7.661, 22.858], [7.817, 5.175, 24.621], [2.462, 5.143, 20.557], [4.539, 4.529, 14.078], [9.567, 10.384, 22.667], [0.814, 2.734, 24.671], [9.565, 3.882, 24.248], [9.681, 4.973, 20.488], [7.619, 2.305, 19.342], [4.314, 5.175, 24.622], [9.563, 2.41, 22.858], [4.198, 7.768, 18.518], [4.314, 7.983, 24.673], [7.814, 2.733, 24.677], [9.522, 10.307, 20.488], [2.803, 6.36, 18.968], [0.746, 3.751, 21.027], [9.566, 9.131, 24.25], [0.816, 7.983, 24.673], [0.816, 10.426, 24.624], [7.832, 6.383, 20.997], [4.313, 2.095, 19.073], [7.745, 9.07, 20.88], [9.247, 9.01, 18.874], [8.03, 3.845, 20.583], [0.802, 9.152, 20.496], [8.981, 6.156, 18.645], [0.814, 5.176, 24.622], [2.566, 3.881, 24.248], [7.748, 7.74, 19.366], [4.366, 5.919, 21.014], [4.119, 8.956, 20.342], [7.815, 10.424, 24.624], [6.088, 0.927, 18.958], [6.075, 8.704, 18.882], [9.567, 5.135, 22.664], [6.286, 6.106, 18.788], [2.566, 10.384, 22.667], [6.066, 5.135, 22.665], [6.066, 2.41, 22.861], [7.739, 1.043, 21.012], [6.066, 3.882, 24.248], [7.814, 6.546, 23.148], [5.716, 3.346, 19.818], [9.565, 1.475, 19.209], [0.75, 6.35, 20.915], [2.566, 2.41, 22.859], [0.843, 1.077, 21.035], [4.315, 2.734, 24.674], [4.315, 1.295, 23.15], [6.192, 5.082, 20.582], [7.816, 7.983, 24.675], [2.564, 5.135, 22.665], [2.565, 9.131, 24.249], [2.555, 0.974, 19.048], [4.341, 0.996, 20.993], [0.814, 6.545, 23.147], [6.066, 9.132, 24.25], [0.814, 1.295, 23.148], [2.565, 7.662, 22.857], [4.315, 10.425, 24.625], [4.669, 6.404, 12.048], [2.94, 2.334, 15.188], [2.519, 10.183, 20.57], [2.565, 8.833, 18.078], [7.814, 1.296, 23.15], [4.314, 6.546, 23.147], [5.968, 10.1, 20.512], [10.747, 4.338, 18.785], [1.338, 2.506, 17.325], [8.44, 7.976, 11.73], [2.227, 8.597, 15.743], [9.36, 6.806, 14.123], [4.372, 7.764, 16.454], [7.271, 5.326, 13.337], [10.633, 7.323, 16.331], [4.591, 2.785, 17.237], [0.326, 4.519, 16.563], [7.942, 3.485, 17.762], [4.001, 3.863, 15.797], [10.093, 0.43, 14.051], [2.916, 3.46, 19.64], [5.461, 6.724, 14.684], [7.832, 7.156, 16.228], [0.656, 7.604, 18.809], [2.929, 7.27, 13.766], [5.709, 5.081, 16.249], [5.797, 3.942, 12.191], [2.931, 6.693, 12.059], [2.663, 5.008, 16.191]]}, "run_times": ["melt and quench of 2 cells with the learned potential PET-MAD, 64 runs (166 atoms): 2,450 to 6,468 s each on 4 vCPUs (AMD EPYC, Intel Xeon).", "r²SCAN relaxation, 128 runs (166 atoms): 124 to 1,191 s each on 16 vCPUs (AMD EPYC, Intel Xeon).", "HSE06 single point, 4 runs (166 atoms): 526 to 824 s each on 16 vCPUs (AMD EPYC, Intel Xeon)."]}